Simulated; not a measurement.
{"film": "HfSi", "face": "HfSi(210)", "precursor": "HfF4", "co_reactants": ["SiH2I2"], "about": "A calculated cycle of thermal atomic layer deposition (ALD), in growth on one face of the film itself, so it says nothing of nucleation on another material. Its values are calculated, and use a measurement only where they say so. The precursor and the process may never have been tried, and volatility wasn't calculated. * marks an adsorbed species, (g) a gas and (s) a solid. Formulas show which atoms are joined, and no multiple bonds.", "caveat": "In rev-vdW-DF2's tests of this slab with Cl, CO and an adatom, a finer k-mesh than the energies' moved an energy of adsorption by up to 0.004 eV (0.2%), a wider cell (where the site was the same) by 0.009 eV (0.5%), and more held layers by 0.07 eV (4.1%), where the percentages are of those energies' mean size.", "series": ["Thermal ALD on HfSi(210) with SiH2I2, in which the metal's precursor changes", "Thermal ALD on HfSi(210) from HfF4, in which the co-reactant changes", "Thermal ALD from HfF4 and SiH2I2, in which the film or its face changes"], "conditions": "HfF4 at 10 Pa for 2 s, then SiH2I2 at 100 Pa for 10 s, each followed by 5 s in vacuum. Single HfF4 units are in equilibrium with larger molecules, which are taken to land as such units with no barrier.", "method": {"slab": "The slab was cut from the crystal at rev-vdW-DF2's lattice (a = 6.878, b = 3.778, c = 5.234 Å), and is 6.0 Å thick, with its lowest 42% of atoms held and Si outermost. In rev-vdW-DF2 it had the lowest surface energy of 39 endings of 9 low-index faces that aren't polar, each in its smallest cell, at chemical potentials midway between those of the film's equilibria with its two neighbouring solids.", "dft": "Plane-wave PAW DFT in our DFT code. Each adsorbed fragment and each step was calculated alone on a slab about 11 to 14 Å wide. Learned potentials proposed poses and paths, and rev-vdW-DF2 gave the structures and the adsorbates' harmonic vibrations. r²SCAN+rVV10, optB88-vdW and RPBE are single points on those. optB88-vdW is close kin to rev-vdW-DF2, so their agreement shows little. RPBE has no dispersion, and can leave a molecule unbound on those structures, which acts as a false barrier to its landing, so its kinetics means little for bulky precursors.", "network": "The steps were listed by rule: the loss of each ligand, the scissions of small fragments, chosen transfers of H and of ligands, and the ways to volatile products. A step outside that list may be faster. A metal complex or silane that any of our cycles doses is taken only in the pose in which it lands, even where a step makes it on the face. Some have a form that is lower by 0.2 to about 2 eV, so such a step can be far too slow.", "rates": "Harmonic transition-state theory, on the adsorbates' own modes less a saddle's lowest, with those under 50 cm⁻¹ raised to that, and ideal gases with their full entropy. There's no tunnelling, and equivalent paths count once. Diffusion and a molecule's landing in its adsorbed state are assumed to have no barrier. An atom joins or leaves a solid, with no barrier, as a bare adatom. On a flat face a lone one usually lies well above the solid, so the last ligand may leave more easily at a real step or island. A metal atom can also do so with one of the face's O, as at a kink, and in a further run with one halogen. Either can give etching, which may or may not be real. Where DFT's layers of a compound film's own elements, or of Al or Zn, gather into islands, atoms also pass straight between those and the solids, which can speed etching as well as growth, though a step's values are a lone adatom's. Other atoms first have to leave theirs.", "simulation": "Our own mean-field rate equations, with 15 sites a nm² and nothing fitted to measurements, ran from the clean face for up to 100 cycles. Residues can go on building up for thousands, so even a growth that isn't marked as still changing may later fall, or stop. By-products never return, one with a metal, Si or B but no C or H leaves no faster than its vapour pressure in that functional allows (where it isn't also a reactant, and the calculated solids and 100 Pa of O2 can make it up; RPBE's is often many powers of ten above the others', and can give false etching), and the face keeps its structure. In a cycle, residues stay on top and block the face, and a solid that their chemical potentials favour is only noted. The precursor was also run by itself, on the steps that all its cycles on this face share, and once more with its metal's carbides, nitrides, oxides and phosphides free to grow and one atomic layer of the film within reach. Any carbon of its own can also become graphite, with no barrier, in a third such run, and in no other. In those three its own O, and its N except on a nitride, are crowded as its other fragments are. No other solid has a surface of its own, so the model can miss the growth of an oxide that ends a real window. The cycles ended sooner only where they repeated exactly, or were very slow to integrate. Any others are marked as still changing if their deposit varied by over 5% plus 0.005 atoms a nm² in the last 30, unless they swing. A swing's mean can depend on the time steps. The metal and each calculated compound of the film's two elements can grow, with no barrier to nucleation or to mixing, though a bare metal atom reaches a compound only through its pure solid, and one atomic layer of the earlier film can react in each cycle, or in the whole of a reactant's run by itself. Many windows rest on that depth. Si or B that nothing takes up stays adsorbed, so its dose limits itself by assumption. Bare foreign adatoms that are under 1e-20 a site name no solid, unless the face also holds islands of them, or bare carbon chains.", "crowding": "A fragment's binding weakens as in DFT's layers of it, or of one with the same two or more atoms other than H, and steeply beyond the densest, which a small cell can make too sharp for a large ligand. Any other, and NH3, is raised by the layer's spreading pressure times its van der Waals footprint, and if it's volatile by at most its binding. Any attraction in DFT's layers is left out, unless single atoms gather into islands. A gas with a calculated vapour pressure counts as volatile above 1e-4 Pa, a sharp switch that can itself start or stop the growth. Only this cycle's own layers lend their curves, so another cycle on this face may crowd the same fragment differently. A molecule that may lie on top of the layer takes almost no room, so one that evaporates slowly can pile up past a layer. A metal complex's saddle is raised as its reactants are, and any other by the mean of its two sides. There are no hydrogen bonds between unlike species, so NH3 and H2O are hindered too much. In 5678 of our rev-vdW-DF2 calculations of a fragment or a saddle in a layer of another, made after this rule was chosen, the mean rise was 0.52 eV, and 0.80 eV by this rule, whose mean error was 0.50 eV (77% of the rises' mean size). 40% of those layers were of O, CO, Cl or F, and 75% on pure metals. A full layer can jam, since a step's products need their whole size in it, which can give a false lack of growth. Growth can be very sensitive to those sizes: making one residue 7% smaller cut one cycle's a hundredfold, and giving fragments that differ only in H their own sizes, in place of one, moved some onsets by over 200 K, in several functionals alike. The model also assumes that H crowds only H, that bare metal atoms crowd only each other, that a co-reactant's own O, N, halogen, Si, B, Al or Zn species crowd only each other (but for O beside a halide or oxide precursor), and that all the rest crowd each other. In DFT's layers those groups do crowd each other. The assumption stands in for a real layer's defects and for reactions on top of it, so the groups' amounts can add up to more than a real face holds. One further run has a single group."}, "checks_against_measurements": ["This model missed our pass mark against published processes (70% of each outcome right, and temperatures within 50 K, better than guessing their median and 75% in order). So did an earlier version, whose cases guided its changes. It ran at its own doses, on flat faces, and is fitted to no case, but wasn't built blind to any. Growth counted, self-limited or not, at any temperature that the paper tried, unless one foreign solid stayed favoured. The figures are rev-vdW-DF2's. Its new cases are too few for a pass. Of 6 processes that grew the metal, it grew it in 3, but all of those are just old cases with one more dose. In 6 that grew an oxide or a nitride, it grew no metal, but nothing else either. For 7 precursors, its temperatures of decomposition were a mean 219 K from the published ones (42% of the absolute temperature; +162 K with its sign), or 120 K (23%; +40 K) if their carbon can become graphite, against 85 K for guessing their median. Many of the published ones are only upper bounds, and one is disputed. On the old cases, which are no test of the changes, it grew the metal in 19 of the 24 that did (RPBE in 4, and rev-vdW-DF2 in 2 if every adsorbate crowds every other), and wrongly in 3 of the 11 that didn't. It was off by 78 K (16%; +58 K) in 18 lowest reported temperatures of growth, against 47 K for guessing, and by 267 K (50%; +255 K) in 8 of decomposition, or 126 K (24%; +37 K) with graphite, against 86 K. Temperatures outside 50 to 650 °C count as those ends, and without graphite 9 of the 15 precursors didn't decompose below 650 °C. Most of the processes that grew the metal burn the ligands of Ru, Rh or Ir, and none confirms the model's growth from a chloride, or of a silicide or an aluminide.", "The model also missed our pass mark on published processes for Co, Cu, Ni, Pt, W and four nitrides, with no silicide or aluminide among them. They were listed beforehand, but the model was then changed after runs on closely related cycles, and a few weren't calculated. In rev-vdW-DF2 it grew the metal in 13 of 15 that did (7 if every adsorbate crowds every other, and 4 in RPBE), though two of those were only a Cu precursor's own decomposition. The count stayed at 13 until more of nitrogen's steps were added, which made it 14, but that came after these results had been seen, so the gain is no test. It grew the metal in just 2 of 12 more that had been set aside as poorer tests. It grew a conducting nitride in 2 of 10 that did, and only from 450 °C. Of 28 that gave an oxide, another nitride or nothing, it wrongly grew the conductor in 11 (4 with that crowding), and nothing in 14. With O₂ or O₃ as the only co-reactant, all 12 processes of Co, Cu, Ni and W really gave oxides, but it gave the metal in 7. It was off by a mean 122 K (23% of the absolute temperature; +89 K with its sign) in 11 lowest reported temperatures of growth, most of all on the nitrides, against 79 K for guessing their median. In 11 temperatures of decomposition, many only bounds and none on Cu or Ni, it was off by 264 K (51%; +264 K), or 135 K (26%; +84 K) with graphite, against 66 K. Those figures count as 650 °C the 2 that didn't grow below that, and the 7 that didn't decompose (1 with graphite).", "Against the tabulated enthalpies of 26 whole reactions of 12 precursors (halides, carbonyls and RuO₄), for each molecule of precursor, the mean absolute error was 1.57 eV (47% of the mean size) in rev-vdW-DF2, 1.59 (47%) in r²SCAN+rVV10, 1.94 (57%) in optB88-vdW and 1.76 (52%) in RPBE. Every one was too far uphill in every method, so the methods' spread doesn't show this error. VASP repeated three of them in all but RPBE, and was a further 0.05 to 0.36 eV uphill (2% to 13% of the error). In rev-vdW-DF2, 93 differences between them of over 0.3 eV (5.1 on average) were 15% off, and 95% had the right sign. So rev-vdW-DF2 missed our pass mark (0.5 eV and 15%). For 3 that burn two precursors' ligands, the mean absolute error was 5.53 eV (8.9% of the mean size) in rev-vdW-DF2, 4.46 (7.1%) in r²SCAN+rVV10, 5.67 (9.1%) in optB88-vdW and 4.88 (7.8%) in RPBE. So rev-vdW-DF2 missed our pass mark (the same).", "Against 15 barriers of small molecules on Ru, Rh, Ir and NiAl, derived from measurements (three are those of functionals that match molecular beams, one of them RPBE), the mean absolute error was 0.41 eV (46% of the mean size) in rev-vdW-DF2, 0.50 (55%) in r²SCAN+rVV10, 0.35 (39%) in optB88-vdW and 0.16 (18%) in RPBE. On average rev-vdW-DF2 put the 7 from the gas 0.56 eV (77%) too low, the 5 splittings on the surface 0.29 eV (31%) too low and the 3 recombinations 0.28 eV (22%) too high. In rev-vdW-DF2, 29 differences between them of over 0.2 eV (0.87 on average) were 58% off, and 86% had the right sign. So rev-vdW-DF2 missed our pass mark (0.2 eV and 25%, with differences under 50% off and 85% right in sign). RPBE met it. Trends between faces are barely tested. No measured case had a halogen, a precursor or a large ligand, or was on Mo or a silicide.", "Against 9 binding energies of H, O and small molecules on Ru, Rh and Ir, derived from measurements, the mean absolute error was 0.33 eV (29% of the mean size) in rev-vdW-DF2, 0.49 (43%) in r²SCAN+rVV10, 0.33 (29%) in optB88-vdW and 0.29 (25%) in RPBE. In rev-vdW-DF2, all of them were too strong. RPBE's error is mostly that of NH₃ and two alkanes, which it binds too weakly or not at all. In rev-vdW-DF2, 7 differences between them of over 0.2 eV (0.61 on average) were 25% off, and 100% had the right sign. So rev-vdW-DF2 missed our pass mark (0.2 eV and 25%, with differences under 50% off and 85% right in sign). Trends between faces are barely tested. No measured case had a halogen, a precursor or a large ligand, or was on Mo or a compound."], "this_network": {"fragments": 48, "steps": {"with a saddle": 57, "with no saddle on their lowest proposed path": 4, "with an estimated top": 4, "dropped, since a fragment of theirs falls apart by itself": 2, "left out for want of a value": 1}, "layers": 8, "left_out": ["SiF* + H* → HF* + Si*"]}, "how_steps_are_given": "Each functional's list is the reaction energy and the barrier (electronic, in eV), and log10 of the rate constant per second at 200, 300 and 400 °C. All are for the bare face, and count from reactants that lie apart, so crowding changes them. A rate is the constant times each reactant's coverage, and a landing's is for one site at its dose's pressure. The bonds and the prefactor are rev-vdW-DF2's, and the prefactor goes with the electronic barrier at 300 °C. The lists of fastest steps rank only scissions, chosen transfers and desorption, and not additions or most other reverse steps, which may be faster.", "cycle": {"simulation": "rev-vdW-DF2's at 650 °C", "outcome": "self-limited growth, off the film's composition", "its last cycle's balance for each Hf atom, to two figures, without traces but with side reactions, which an endless supply of gas can make huge": "13 HfF4(g) + 120 SiH2I2(g) → HfSi2(s) + 12 HfF3(g) + 8.7 SiI4(g) + 0.29 SiHI3(g) + 7.9 SiF2(g) + 100 SiI2(g) + 120 H2(g) + 0.44 I2(g) + 0.68 HI(g) + 0.52 I(g)", "route": "One closed route along that cycle's net flows, for one unit of HfSi2. Others run beside it, so its net reaction needn't be the balance.", "net": {"reaction": "HfF4(g) + 8 SiH2I2(g) → HfSi2(s) + 4 SiI4(g) + 2 SiF2(g) + 8 H2(g)", "electronic energy, and free energy at 200, 300 and 400 °C with each gas at 1 bar, in eV": {"rev-vdW-DF2": [2.1, -0.24, -0.67, -1.1], "r²SCAN+rVV10": [2.98, 0.64, 0.22, -0.22], "optB88-vdW": [2.49, 0.15, -0.27, -0.71], "RPBE": [3.61, 1.27, 0.85, 0.41]}, "agreement": "The functionals disagree on the sign at 300 °C, where they differ by up to 1.52 eV, or 302% of its mean size."}, "doses": [{"dose": "HfF4", "sum": "HfF4(g) + 3 Si* → HfSi(s) + 2 SiF2(g)", "steps": [{"step": "HfF4(g) → HfF4*", "rev-vdW-DF2": [-2.27, 0.0, 3.7, 3.7, 3.6], "r²SCAN+rVV10": [-2.7, 0.0, 3.3, 3.6, 3.6], "optB88-vdW": [-2.35, 0.0, 3.7, 3.7, 3.6], "RPBE": [-1.07, 0.0, 3.7, 3.7, 3.6]}, {"step": "HfF4* → HfF3* + F*", "rev-vdW-DF2": [0.42, 0.82, 4.8, 6.3, 7.4], "r²SCAN+rVV10": [0.54, 0.93, 3.5, 5.3, 6.5], "optB88-vdW": [0.43, 0.82, 4.7, 6.3, 7.3], "RPBE": [0.16, 0.47, 8.5, 9.3, 10.0], "bonds_at_the_saddle": "Hf–F 3.46 Å", "log10_prefactor": 13.5}, {"step": "HfF3* → HfF2* + F*", "rev-vdW-DF2": [0.71, 1.2, 0.0, 2.2, 3.8], "r²SCAN+rVV10": [0.85, 1.37, -1.8, 0.7, 2.5], "optB88-vdW": [0.7, 1.14, 0.6, 2.7, 4.2], "RPBE": [0.82, 1.15, 0.5, 2.7, 4.2], "bonds_at_the_saddle": "Hf–F 2.77 Å", "log10_prefactor": 12.8}, {"step": "HfF2* → HfF* + F*", "rev-vdW-DF2": [0.95, 1.61, -3.4, -0.4, 1.7], "r²SCAN+rVV10": [1.14, 1.83, -5.8, -2.4, 0.0], "optB88-vdW": [0.95, 1.63, -3.6, -0.5, 1.6], "RPBE": [0.63, 1.42, -1.3, 1.3, 3.1], "bonds_at_the_saddle": "Hf–F 4.15 Å", "log10_prefactor": 13.8}, {"step": "HfF* → Hf* + F*", "rev-vdW-DF2": [0.95, 1.52, -4.0, -1.2, 0.8], "r²SCAN+rVV10": [1.1, 1.58, -4.7, -1.7, 0.3], "optB88-vdW": [0.92, 1.44, -3.3, -0.6, 1.3], "RPBE": [1.08, 1.61, -5.0, -2.0, 0.1], "bonds_at_the_saddle": "Hf–F 2.92 Å", "log10_prefactor": 12.1}, {"step": "Hf* → Hf(s)", "reaction_energy_eV": {"rev-vdW-DF2": -1.46, "r²SCAN+rVV10": -1.71, "optB88-vdW": -1.49, "RPBE": -1.51}}, {"step": "1/2 Hf(s) + Si* → 1/2 HfSi2(s)", "times": "2", "reaction_energy_eV": {"rev-vdW-DF2": -0.97, "r²SCAN+rVV10": -1.07, "optB88-vdW": -0.96, "RPBE": -0.96}}, {"step": "HfSi2(s) → HfSi(s) + Si*", "reaction_energy_eV": {"rev-vdW-DF2": 0.21, "r²SCAN+rVV10": 0.19, "optB88-vdW": 0.21, "RPBE": 0.19}}, {"step": "Si* + F* → SiF*", "times": "2", "rev-vdW-DF2": [0.62, 0.79, 4.0, 5.5, 6.5], "r²SCAN+rVV10": [0.72, 0.91, 2.7, 4.4, 5.6], "optB88-vdW": [0.58, 0.75, 4.5, 5.9, 6.8], "RPBE": [0.75, 0.87, 3.1, 4.7, 5.9], "bonds_at_the_saddle": "F–Si 2.25 Å", "log10_prefactor": 12.4}, {"step": "SiF* + F* → SiF2*", "times": "2", "rev-vdW-DF2": [0.02, 0.29, 9.5, 10.1, 10.5], "r²SCAN+rVV10": [-0.12, 0.2, 10.5, 10.9, 11.2], "optB88-vdW": [0.08, 0.34, 8.9, 9.6, 10.1], "RPBE": [0.0, 0.23, 10.1, 10.6, 10.9], "bonds_at_the_saddle": "Si–F 2.41 Å", "log10_prefactor": 12.6}, {"step": "SiF2* → SiF2(g)", "times": "2", "rev-vdW-DF2": [1.9, 1.9, -2.4, 0.9, 3.2], "r²SCAN+rVV10": [2.23, 2.23, -5.9, -2.0, 0.8], "optB88-vdW": [1.88, 1.88, -2.1, 1.2, 3.4], "RPBE": [1.36, 1.36, 3.4, 5.7, 7.3], "log10_prefactor": 17.7}]}, {"dose": "SiH2I2", "sum": "HfSi(s) + 8 SiH2I2(g) → HfSi2(s) + 4 SiI4(g) + 8 H2(g) + 3 Si*", "steps": [{"step": "SiH2I2(g) → SiH2I2*", "times": "8", "rev-vdW-DF2": [-2.4, 0.0, 4.7, 4.6, 4.6], "r²SCAN+rVV10": [-2.38, 0.0, 4.7, 4.6, 4.6], "optB88-vdW": [-2.47, 0.0, 4.7, 4.6, 4.6], "RPBE": [-1.2, 0.0, 4.7, 4.6, 4.6]}, {"step": "SiH2I2* → SiH2I* + I*, with no saddle by assumption", "times": "8", "note": "Many starts of SiH2I2* fell apart as they relaxed on the learned potential PET-MAD, so the simulation lets it split and rejoin with no saddle, beside any path that has one. DFT didn't test that.", "reaction_energy_eV": {"rev-vdW-DF2": -0.4, "r²SCAN+rVV10": -0.48, "optB88-vdW": -0.36, "RPBE": -0.45}}, {"step": "SiH2I* → SiH2* + I*", "times": "8", "rev-vdW-DF2": [-0.23, 0.0, 12.4, 12.4, 12.4], "r²SCAN+rVV10": [-0.27, 0.0, 12.4, 12.4, 12.4], "optB88-vdW": [-0.26, 0.0, 12.5, 12.5, 12.5], "RPBE": [-0.3, 0.0, 12.4, 12.4, 12.4], "bonds_at_the_saddle": "Si–I 3.03 Å", "log10_prefactor": 12.5}, {"step": "SiH2* → SiH* + H*", "times": "8", "rev-vdW-DF2": [0.29, 0.57, 7.9, 8.9, 9.6], "r²SCAN+rVV10": [0.37, 0.62, 7.4, 8.5, 9.2], "optB88-vdW": [0.31, 0.6, 7.6, 8.6, 9.3], "RPBE": [0.38, 0.58, 7.8, 8.8, 9.5], "bonds_at_the_saddle": "Si–H 2.15 Å", "log10_prefactor": 13.9}, {"step": "SiH* → Si* + H*", "times": "8", "rev-vdW-DF2": [-0.11, 0.29, 10.8, 11.2, 11.5], "r²SCAN+rVV10": [-0.16, 0.29, 10.7, 11.1, 11.5], "optB88-vdW": [-0.02, 0.39, 9.7, 10.3, 10.8], "RPBE": [-0.07, 0.35, 10.1, 10.7, 11.1], "bonds_at_the_saddle": "Si–H 1.92 Å", "log10_prefactor": 13.7}, {"step": "HfSi(s) + Si* → HfSi2(s)", "reaction_energy_eV": {"rev-vdW-DF2": -0.21, "r²SCAN+rVV10": -0.19, "optB88-vdW": -0.21, "RPBE": -0.19}}, {"step": "Si* + I* → SiI*", "times": "4", "rev-vdW-DF2": [0.34, 0.44, 7.6, 8.4, 9.0], "r²SCAN+rVV10": [0.46, 0.54, 6.5, 7.5, 8.2], "optB88-vdW": [0.33, 0.45, 7.5, 8.3, 8.9], "RPBE": [0.41, 0.52, 6.8, 7.7, 8.4], "bonds_at_the_saddle": "Si–I 3.13 Å", "log10_prefactor": 12.3}, {"step": "SiI* + I* → SiI2*", "times": "4", "rev-vdW-DF2": [0.08, 0.22, 10.5, 10.9, 11.2], "r²SCAN+rVV10": [0.08, 0.28, 9.9, 10.4, 10.7], "optB88-vdW": [0.12, 0.25, 10.2, 10.7, 11.0], "RPBE": [0.14, 0.35, 9.1, 9.8, 10.2], "bonds_at_the_saddle": "I–Si 3.33 Å", "log10_prefactor": 12.8}, {"step": "SiI2* + 2 I* → SiI4*, with no saddle by assumption", "times": "4", "note": "Many starts of SiI4* fell apart as they relaxed on the learned potential PET-MAD, so the simulation lets it split and rejoin with no saddle, beside any path that has one. DFT didn't test that.", "reaction_energy_eV": {"rev-vdW-DF2": 0.78, "r²SCAN+rVV10": 0.99, "optB88-vdW": 0.88, "RPBE": 1.4}}, {"step": "SiI4* → SiI4(g)", "times": "4", "rev-vdW-DF2": [3.47, 3.47, -19.9, -13.6, -9.3], "r²SCAN+rVV10": [3.29, 3.29, -18.0, -12.1, -7.9], "optB88-vdW": [3.5, 3.5, -20.2, -13.9, -9.4], "RPBE": [1.34, 1.34, 2.8, 5.1, 6.7], "log10_prefactor": 16.9}, {"step": "2 H* → H2*", "times": "8", "rev-vdW-DF2": [0.09, 0.67, 6.5, 7.7, 8.6], "r²SCAN+rVV10": [0.1, 0.71, 6.1, 7.4, 8.3], "optB88-vdW": [0.05, 0.66, 6.6, 7.8, 8.6], "RPBE": [-0.03, 0.62, 7.1, 8.2, 9.0], "bonds_at_the_saddle": "H–H 1.29 Å", "log10_prefactor": 13.6}, {"step": "H2* → H2(g)", "times": "8", "rev-vdW-DF2": [0.38, 0.38, 11.0, 11.6, 11.9], "r²SCAN+rVV10": [0.44, 0.44, 10.4, 11.1, 11.5], "optB88-vdW": [0.37, 0.37, 11.2, 11.7, 12.1], "RPBE": [0.18, 0.18, 13.0, 13.1, 13.1], "log10_prefactor": 14.9}]}]}, "competing_reactions": {"fastest_steps_of_each_reactant_and_ligand": {"HfF4*": [{"step": "HfF4* → HfF3* + F*", "values": "as above"}, {"step": "HfF4* + Si* → HfF3* + SiF*", "note": "Its top is the highest of several saddles.", "rev-vdW-DF2": [1.04, 1.21, 0.1, 2.4, 3.9], "r²SCAN+rVV10": [1.27, 1.36, -1.4, 1.1, 2.9], "optB88-vdW": [1.01, 1.17, 0.6, 2.8, 4.3], "RPBE": [0.91, 1.0, 2.3, 4.2, 5.5], "bonds_at_the_saddle": "Hf–F 3.51 Å, F–Si 1.68 Å", "log10_prefactor": 13.0}, {"step": "HfF4* → HfF4(g)", "rev-vdW-DF2": [2.27, 2.27, -6.0, -2.0, 0.8], "r²SCAN+rVV10": [2.7, 2.7, -10.7, -5.8, -2.5], "optB88-vdW": [2.35, 2.35, -6.9, -2.7, 0.2], "RPBE": [1.07, 1.07, 6.8, 8.6, 9.8], "log10_prefactor": 17.9}], "SiH2I2*": [{"step": "SiH2I2* → SiH2I* + I*", "note": "Its lowest proposed path had no saddle. Any further barrier is the height of a pose on that path over the lowest one.", "rev-vdW-DF2": [-0.4, 0.0, 13.0, 13.1, 13.1], "r²SCAN+rVV10": [-0.48, 0.0, 13.0, 13.1, 13.1], "optB88-vdW": [-0.36, 0.0, 13.0, 13.1, 13.1], "RPBE": [-0.45, 0.0, 13.0, 13.1, 13.1], "log10_prefactor": 13.1}, {"step": "SiH2I2* → SiHI2* + H*", "rev-vdW-DF2": [-0.12, 0.51, 7.3, 8.1, 8.7], "r²SCAN+rVV10": [-0.08, 0.46, 7.8, 8.6, 9.1], "optB88-vdW": [-0.04, 0.68, 5.5, 6.6, 7.4], "RPBE": [0.0, 0.46, 7.9, 8.6, 9.1], "bonds_at_the_saddle": "Si–H 2.03 Å", "log10_prefactor": 12.6}, {"step": "SiH2I2* → SiH2I2(g)", "rev-vdW-DF2": [2.4, 2.4, -8.7, -4.4, -1.4], "r²SCAN+rVV10": [2.38, 2.38, -8.4, -4.2, -1.2], "optB88-vdW": [2.47, 2.47, -9.5, -5.0, -1.9], "RPBE": [1.2, 1.2, 4.1, 6.1, 7.6], "log10_prefactor": 16.7}]}, "the_precursor_alone": {"about": "One dose and purge of the precursor on the clean face at 400 °C, in rev-vdW-DF2's simulation.", "gases_given_off_less_taken_up_per_nm2": {}, "left_on_each_nm2": {"Si*": 0.06}}, "by_thermodynamics": {"about": "Each reactant's most favourable overall reaction by itself or with the film, whatever its rate, among the calculated solids and this network's gases, by rev-vdW-DF2's free energy at 300 °C.", "HfF4": {"reaction": "HfF4(g) → HfF4(s)", "electronic energy, and free energy at 200, 300 and 400 °C with each gas at 1 bar, in eV": {"rev-vdW-DF2": [-1.99, -0.91, -0.7, -0.5], "r²SCAN+rVV10": [-2.72, -1.64, -1.43, -1.23], "optB88-vdW": [-2.29, -1.21, -1.0, -0.8], "RPBE": [-0.54, 0.53, 0.74, 0.95]}, "agreement": "The functionals disagree on the sign at 300 °C, where they differ by up to 2.17 eV, or 224% of its mean size."}, "SiH2I2": {"reaction": "2 HfSi(s) + SiH2I2(g) → 3/2 HfSi2(s) + 1/2 HfI4(g) + H2(g)", "electronic energy, and free energy at 200, 300 and 400 °C with each gas at 1 bar, in eV": {"rev-vdW-DF2": [-0.69, -0.93, -0.97, -1.02], "r²SCAN+rVV10": [-0.55, -0.79, -0.83, -0.88], "optB88-vdW": [-0.67, -0.91, -0.95, -1.0], "RPBE": [-0.5, -0.74, -0.78, -0.83]}, "agreement": "The functionals agree on the sign at 300 °C, where they differ by up to 0.19 eV, or 22% of its mean size."}}, "decomposition_in_the_gas": {"method": "Single points in Gaussian bases in our DFT code, on PBE0-D3(BJ) structures, for the single steps that a search with the learned potential OrbMol-v2 found likeliest. Saddles have transition-state theory's rates, and bonds that break without one a ceiling, from rejoining at every collision. The rates are for 10 Pa of the vapour in 100 Pa of N2, and are forward ones alone, so less is lost where the products rejoin. Surfaces, chains and routes of several steps aren't counted, and can be far faster. Against 5 measured rates of silanes' and aluminium alkyls' eliminations at high pressure, the rates were off by a mean factor of 18.1 in ωB97M-V, 19.8 in PBE0-D3(BJ) and 86.0 in r²SCAN-D4. As free-energy barriers, in ωB97M-V, 8 differences between them of over 0.2 eV (0.68 on average) were 29% off, and 100% had the right sign. So ωB97M-V missed our pass mark (tenfold, with differences under 50% off and 85% right in sign). No transition metal's rate was checked, nor the slowing at low pressure. These rates aren't in the simulation.", "HfF4": {"fastest_at_400_°C": "HfF4 → HfF3 + F", "doubts": ["Some of these results are doubtful; see the notes after them."], "log10 of a ceiling on the calculated channels' forward rate per second at 200, 300 and 400 °C": {"ωB97M-V": [-55.9, -43.1, -34.3], "PBE0-D3(BJ)": [-54.0, -41.6, -33.0], "r²SCAN-D4": [-55.5, -42.9, -34.1], "ωB97M(2)": [-55.4, -42.7, -33.9], "CCSD(T)": [-57.0, -43.9, -35.0]}, "notes_on_the_results": {"doubts": ["The splitting of Hf2F8 isn't counted as decomposition. In ωB97M-V, 4.24% of the formula units in 10 Pa are single HfF4 at 100 °C, and 100% at 400 °C. The total lacks their reactions with each other, and the oligomers' own channels."]}}, "SiH2I2": {"fastest_at_400_°C": "SiH2I2 → SiHI + HI", "log10 of the calculated channels' forward rate per second at 200, 300 and 400 °C": {"ωB97M-V": [-13.2, -8.7, -5.7], "PBE0-D3(BJ)": [-14.2, -9.5, -6.2], "r²SCAN-D4": [-14.1, -9.3, -6.1], "ωB97M(2)": [-13.8, -9.3, -6.1], "CCSD(T)": [-13.5, -9.0, -5.8]}}}}, "simulated_growth": {"about": "Simulated every 25 °C. Growth is the metal's atoms a nm² in the last cycle, and counts from 0.15. It's unlimited, as in chemical vapour deposition, if it's over 30 or if a dose of the precursor by itself still deposits over a quarter as much after 200 to 1,900 s of it, on the shared steps, which lack any traps or routes that this cycle's add. That deposit may then still be changing, by tenfold or more. What one reactant deposits otherwise is named at about that share, and etching is a net loss of the metal. Such rates assume an endless supply of gas. Self-limited growth needn't be saturated, since the cycle may clear the residues that stop a reactant by itself. A window is where growth is self-limited, the metal's share of the deposit is within 9 at.% of the film's, the precursor doesn't go on depositing with its residues, and no foreign solid is named. One is named only if it's favoured at the end of every dose (in unlimited growth, of the precursor's), among the elements and the incomplete set of compounds, nearly all binary, that were calculated. The face also has to hold over one atom a nm² of each of its foreign elements, even if only in whole ligands, so a solid may be favoured within a window too. Of several, the one that gains most for each of its atoms is named, though another may be more stable. All four functionals put every checked deposition from a halide, a carbonyl or RuO4 too far uphill, by about half of its enthalpy's mean size, so a lack of growth, or etching, may be false even where they agree.", "doubt": "HfF3 leaves as fast as its vapour pressure in the model allows at 575 °C in r²SCAN+rVV10. That rate is an upper bound, and the pressure can be several powers of ten off, so any etching, onset or end of growth there is unsure. In rev-vdW-DF2 HfF4's dose is over 10,000 times its vapour pressure at 50 to 225 °C, so it would probably just condense there. The model doesn't let it, so any growth there may be false.", "rev-vdW-DF2": {"outcomes": {"50 to 625 °C": "no growth of HfSi", "650 °C": "self-limited growth, off the film's composition"}, "°C": [100, 150, 200, 250, 300, 350, 400], "Hf in a cycle": [0, 0, 0, 0, 0, 0, 0.02], "Si in a cycle": [0, 0, 0, 0, 0, 0, 0.041], "Hf from the precursor alone": [0, 0, 0, 0, 0, 0, 0], "at_400_°C_where_the_cycles_give_no_growth": {"left_on_each_nm2": {"Si*": 15}, "most_limiting_step": "SiF2* → SiF2(g), in the dose and purge of HfF4. Its barrier on the bare face is 1.90 eV. Made ten times faster both ways, it raises the growth a few cycles later from 0.02 to 0.034, the most of 26 tried that pile up no residue. Over the last 20 of 200 more cycles the mean growth is 0.034 with that haste, and 0.02 without."}}, "r²SCAN+rVV10": {"outcomes": {"50 to 650 °C": "no growth of HfSi"}, "°C": [100, 150, 200, 250, 300, 350, 400], "Hf in a cycle": [0, 0, 0, 0, 0, 0, 0], "Si in a cycle": [0, 0, 0, 0, 0, 0, 0], "Hf from the precursor alone": [0, 0, 0, 0, 0, 0, 0], "at_400_°C_where_the_cycles_give_no_growth": {"left_on_each_nm2": {"Si*": 15, "HfF4*": 1.3, "HfF3*": 0.2}}}, "optB88-vdW": {"outcomes": {"50 to 500 °C": "no growth of HfSi", "525 to 650 °C": "self-limited growth, off the film's composition"}, "°C": [100, 150, 200, 250, 300, 350, 400], "Hf in a cycle": [0, 0, 0, 0, 0, 0, 0.018], "Si in a cycle": [0, 0, 0, 0, 0, 0, 0.036], "Hf from the precursor alone": [0, 0, 0, 0, 0, 0, 0], "at_400_°C_where_the_cycles_give_no_growth": {"left_on_each_nm2": {"Si*": 15, "HfF3*": 0.078}, "most_limiting_step": "SiF2* → SiF2(g), in the dose and purge of HfF4. Its barrier on the bare face is 1.88 eV. Made ten times faster both ways, it raises the growth a few cycles later from 0.018 to 0.029, the most of 31 tried that pile up no residue. Over the last 20 of 200 more cycles the mean growth is 0.03 with that haste, and 0.018 without."}}, "RPBE": {"outcomes": {"50 to 650 °C": "no growth of HfSi"}, "°C": [100, 150, 200, 250, 300, 350, 400], "Hf in a cycle": [0, 0, 0, 0, 0, 0, 0], "Si in a cycle": [0, 0, 0, 0, 0, 0, 0], "Hf from the precursor alone": [0, 0, 0, 0, 0, 0, 0], "at_400_°C_where_the_cycles_give_no_growth": {"left_on_each_nm2": {"Si*": 15}, "most_limiting_step": "HfF* → Hf* + F*, in the dose and purge of HfF4. Its barrier on the bare face is 1.61 eV. Made ten times faster both ways, it raises the growth a few cycles later from 2.2e-07 to 2.2e-06, the most of 29 tried that pile up no residue. Over the last 20 of 200 more cycles the mean growth is 2.2e-06 with that haste, and 2.2e-07 without. It makes a bare adatom, which real growth may not need."}}, "rev-vdW-DF2, if every adsorbate crowds every other": {"50 °C": "no growth of HfSi, with solid HfI3 favoured", "75 to 650 °C": "no growth of HfSi"}, "rev-vdW-DF2, if a metal atom can join or leave the film with one halogen, as at a kink": {"50 to 500 °C": "no growth of HfSi", "525 to 575 °C": "self-limited growth, off the film's composition", "600 to 650 °C": "self-limited growth, off the film's composition; a dose converts or removes nearly all of the main solid within reach, so the amounts may depend on that assumed depth"}}, "one_simulated_cycle": {"about": "Cycle 4 of rev-vdW-DF2's simulation at 650 °C, on each nm². Only the largest amounts are given.", "doses": [{"dose": "HfF4", "gases_given_off_less_taken_up": {"HfF4(g)": -2.2, "HfF3(g)": 2.0, "SiF2(g)": 1.4}, "left_after_its_purge": {"Si*": 15}, "change_in_solids": {"HfSi(s)": 1.5, "HfSi2(s)": -1.4}}, {"dose": "SiH2I2", "gases_given_off_less_taken_up": {"SiH2I2(g)": -21, "H2(g)": 20, "SiI2(g)": 17, "SiI4(g)": 1.5, "HI(g)": 0.12, "I(g)": 0.09, "I2(g)": 0.076}, "left_after_its_purge": {"Si*": 15}, "change_in_solids": {"HfSi2(s)": 1.6, "HfSi(s)": -1.5}}]}, "simulated_window_up_to_400_°C": {"rev-vdW-DF2": "none", "r²SCAN+rVV10": "none", "optB88-vdW": "none", "RPBE": "none", "agreement": "No functional has one.", "rev-vdW-DF2, if every adsorbate crowds every other": "none", "rev-vdW-DF2, if the steps whose tops weren't found have no barrier": "none", "rev-vdW-DF2, if a metal atom can join or leave the film with one halogen, as at a kink": "none"}}